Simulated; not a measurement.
{"title": "V dissolved in IrSi", "series": ["Guests in IrSi, between the sites", "Guests in IrSi, on the Ir site", "Guests in IrSi, on the Si site", "V in silicides, between the sites", "V in silicides, on a metal's site", "V in silicides, on a non-metal's site"], "method": "Plane-wave PAW DFT in our DFT code, in a neutral periodic cell of the ideal crystal, of fixed size, at 0 K, with no zero-point energy or spin–orbit coupling. The learned potential PET-OMat-S 1.0 proposed starting structures, and gives none of the values. r²SCAN relaxed them with quicker settings: a 2×2×2 k-mesh, a smearing of 0.2 eV, coarser grids, larger cores for a host's late metals, and plane waves that fade out around 390 eV. r²SCAN's energies are single points at those structures, on a 6×6×5 mesh (interpolated from a coarser one) with that cutoff at 570 eV and a search for lower electronic and magnetic states, and are extrapolated from a smearing of 0.1 eV to none. PBEsol, RPBE and optB86b-vdW gave single points on the coarse mesh, with spin only where r²SCAN has moments and with those structures stretched to each one's own lattice, and take r²SCAN's correction for the mesh.", "definitions": "A solution energy is that of putting one guest atom in the crystal, and is positive where that costs energy. The guest comes from body-centred cubic V. A removed host atom goes to a reservoir at either of two limits. Each is where the host meets that pure element (face-centred cubic Ir; diamond-cubic Si) or, if that comes first, where the other element's vacancies cost nothing. Each method has its own limits, which are named as in r²SCAN. These are outer bounds, which ignore antisites, the host's other compounds and any that the guest would form. A relaxation volume is by how much the defect would swell the crystal at a fixed shape (which the bulk modulus also assumes), from the cell's pressure. The strain energy is roughly what that swelling would take off the solution energy, and hasn't been taken off. A route's highest saddle includes the making of any vacancy, and so is its activation energy in equilibrium, along its easiest direction. Routes and sites that aren't listed aren't compared, and may be lower.", "known_errors": "These solution energies haven't been checked against measurements. Interstitials' barriers in compounds haven't been checked against measurements. In compounds, activation energies were on average 51% off the measured ones, and 9 of 10 were too high. That misses our mark for the values. In tests, a final mesh 1.6 times as dense moved 9 solution energies by 0.03 eV on average (0.9% of their size, and 0.06 eV at most). Cells of twice the size moved 15 solution energies by 0.05 eV on average (1.4% of their size, and 0.19 eV at most). VASP in our DFT code's place moved 9 solution energies by 0.01 eV on average (0.3% of their size, and 0.03 eV at most).", "doubts": ["Some of these results are doubtful; see the notes after them."], "host": {"name": "IrSi", "structure": "MnP type", "space_group": "Pnma (62)", "r²SCAN lattice constants, Å": [5.54, 3.259, 6.265], "r²SCAN bulk modulus, GPa": 242, "supercell": "96 sites, at least 11.61 Å from their images", "formation energy, eV per atom": {"r²SCAN": -0.73, "PBEsol": -0.73, "RPBE": -0.66, "optB86b-vdW": -0.65}, "r²SCAN mean Bader charges, e": {"Ir": -1.32, "Si": 1.32}, "r²SCAN chemical potentials, in eV from the pure elements'": {"Ir-rich": {"Ir": 0.0, "Si": -1.46}, "Si-rich": {"Ir": -1.46, "Si": 0.0}}}, "sites": {"on the Ir site": {"solution energy, eV": {"against pure Ir": {"r²SCAN": 0.62, "PBEsol": 0.74, "RPBE": 0.66, "optB86b-vdW": 0.67}, "Ir-rich": {"r²SCAN": 0.62, "PBEsol": 0.74, "RPBE": 0.66, "optB86b-vdW": 0.67}, "Si-rich": {"r²SCAN": -0.85, "PBEsol": -0.71, "RPBE": -0.66, "optB86b-vdW": -0.62}}, "agreement": "r²SCAN, PBEsol, RPBE and optB86b-vdW put its value against pure Ir from 0.62 to 0.74 eV, a spread of 19% of r²SCAN's value.", "in r²SCAN": {"guest's nearest atoms' distances, Å": {"Si": [2.5, 2.5, 2.54, 2.55, 2.59, 2.59], "Ir": [2.74, 2.8, 2.8, 2.81, 3.17, 3.17]}, "guest's Bader charge, e": 1.13, "guest's Bader volume, Å³": 9.8, "guest's moment, μB": 1.16, "relaxation volume, Å³": 0.3, "those distances in the perfect crystal, Å": {"Si": [2.4, 2.4, 2.44, 2.46, 2.56, 2.56], "Ir": [2.83, 2.83, 3.04, 3.04]}, "guest's distance from the site, Å": 0.14, "largest move of a host atom, Å": 0.19, "strain energy of the fixed cell, eV": 0.0, "atoms around the guest (x y z from it, Å)": "Si -1.04 -1.59 1.62; Si -1.04 1.59 1.62; Si 0.92 0.00 2.36; Si -1.93 0.00 -1.67; Si 1.80 -1.69 -0.77; Si 1.80 1.69 -0.77; Ir 2.67 0.00 0.64; Ir -0.04 -1.50 -2.37; Ir -0.04 1.50 -2.37; Ir -2.73 0.00 0.66; Ir 0.00 -3.16 0.14; Ir 0.00 3.16 0.14"}}, "on the Si site": {"solution energy, eV": {"against pure Si": {"r²SCAN": 1.29, "PBEsol": 1.61, "RPBE": 1.24, "optB86b-vdW": 1.25}, "Ir-rich": {"r²SCAN": -0.17, "PBEsol": 0.16, "RPBE": -0.09, "optB86b-vdW": -0.04}, "Si-rich": {"r²SCAN": 1.29, "PBEsol": 1.61, "RPBE": 1.24, "optB86b-vdW": 1.25}}, "agreement": "r²SCAN, PBEsol, RPBE and optB86b-vdW put its value against pure Si from 1.24 to 1.61 eV, a spread of 29% of r²SCAN's value.", "in r²SCAN": {"guest's nearest atoms' distances, Å": {"Ir": [2.38, 2.38, 2.48, 2.59, 2.63, 2.64], "Si": [2.77, 2.77]}, "guest's Bader charge, e": 1.37, "guest's Bader volume, Å³": 9.0, "guest's moment, μB": 0.0, "relaxation volume, Å³": 2.7, "those distances in the perfect crystal, Å": {"Ir": [2.4, 2.4, 2.44, 2.46, 2.56, 2.56], "Si": [2.71, 2.71]}, "guest's distance from the site, Å": 0.23, "largest move of a host atom, Å": 0.19, "strain energy of the fixed cell, eV": 0.0, "atoms around the guest (x y z from it, Å)": "Ir -0.94 1.81 1.21; Ir -0.94 -1.81 1.21; Ir -0.91 0.00 -2.31; Ir 1.82 -0.01 -1.84; Ir 1.81 -1.81 0.64; Ir 1.81 1.81 0.64; Si -1.94 -1.70 -1.03; Si -1.94 1.70 -1.03; Si -2.65 0.00 2.05; Si 0.07 -3.34 -0.29; Si 0.07 3.34 -0.29; Si 2.78 0.00 1.99; Si 0.84 -1.66 2.90; Si 0.84 1.66 2.90"}}, "added, as an interstitial": {"solution energy, eV": {"r²SCAN": 1.54, "PBEsol": 1.84, "RPBE": 1.47, "optB86b-vdW": 1.44}, "agreement": "r²SCAN, PBEsol, RPBE and optB86b-vdW put it from 1.44 to 1.84 eV, a spread of 26% of r²SCAN's value.", "in r²SCAN": {"form": "The guest lies off the sites, 1.97 Å from the nearest.", "guest's nearest atoms' distances, Å": {"Si": [2.32, 2.32, 2.33, 2.39], "Ir": [2.42, 2.42, 2.61, 2.61, 2.61, 2.68]}, "guest's Bader charge, e": 1.05, "guest's Bader volume, Å³": 8.1, "guest's moment, μB": 0.73, "relaxation volume, Å³": 18.0, "atoms around the guest (x y z from it, Å)": "Si -0.06 1.92 -1.31; Si -0.06 -1.92 -1.32; Si 2.33 0.00 -0.09; Si -1.03 0.00 2.15; Ir 1.00 1.90 1.11; Ir 1.00 -1.90 1.11; Ir -1.78 -1.80 0.62; Ir -1.78 1.80 0.62; Ir 0.90 0.00 -2.45; Ir -1.84 0.00 -1.95", "strain energy of the fixed cell, eV": 0.18}}}, "compared": {"Ir-rich": {"lowest of these sites": {"r²SCAN": "Si site", "PBEsol": "Si site", "RPBE": "Si site", "optB86b-vdW": "Si site"}, "each route's highest saddle over the guest on its lowest site, eV": {"as an interstitial": {"r²SCAN": 3.36, "PBEsol": 3.31, "RPBE": 3.13, "optB86b-vdW": 3.16}, "by Ir vacancies": {"r²SCAN": 5.68, "PBEsol": 5.39, "RPBE": 5.15, "optB86b-vdW": 5.13}}, "lowest of these routes": {"r²SCAN": "as an interstitial", "PBEsol": "as an interstitial", "RPBE": "as an interstitial", "optB86b-vdW": "as an interstitial"}}, "Si-rich": {"lowest of these sites": {"r²SCAN": "Ir site", "PBEsol": "Ir site", "RPBE": "Ir site", "optB86b-vdW": "Ir site"}, "each route's highest saddle over the guest on its lowest site, eV": {"as an interstitial": {"r²SCAN": 4.04, "PBEsol": 4.18, "RPBE": 3.7, "optB86b-vdW": 3.74}, "by Ir vacancies": {"r²SCAN": 3.43, "PBEsol": 3.35, "RPBE": 3.07, "optB86b-vdW": 3.12}}, "lowest of these routes": {"r²SCAN": "by Ir vacancies", "PBEsol": "by Ir vacancies", "RPBE": "by Ir vacancies", "optB86b-vdW": "by Ir vacancies"}}}, "notes_on_the_results": {"doubts": ["The route by Ir vacancies has doubts, which its own record lists."]}, "run_times": ["r²SCAN relaxation of the perfect supercell, in our DFT code (96 atoms): 40 s on 16 vCPUs (AMD EPYC).", "r²SCAN single points at the full cutoff, on the fine mesh with a search for lower electronic states, and on the coarse mesh, in our DFT code, 7 runs (96 to 97 atoms): 25 to 41 s each on one H100.", "single points in PBEsol, RPBE, optB86b-vdW, in our DFT code, 4 runs (96 to 97 atoms): 10 to 91 s each on one H100.", "relaxations of a reference crystal or molecule in each functional, in our DFT code, 8 runs (1 to 8 atoms): 5 to 105 s each on 8 vCPUs (AMD EPYC, AMD EPYC 9755).", "a search for single sites' forms with the learned potential PET-OMat-S 1.0, which only proposes structures, 2 runs (96 atoms): 54 to 58 s each on 4 vCPUs (AMD EPYC).", "r²SCAN relaxations of one site, in our DFT code, 2 runs (96 atoms): 138 to 219 s each on 8 vCPUs (AMD EPYC 9755).", "a search for forms and paths with the learned potential PET-OMat-S 1.0, which only proposes structures, 2 runs (97 atoms): 444 to 632 s each on 8 vCPUs (AMD EPYC, Intel Xeon).", "a stretch of the search for the lowest path, which is many r²SCAN relaxations and elastic bands, in our DFT code (97 atoms): 829 s on one H100."]}